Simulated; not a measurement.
{"formula": "BaCu(CO3)F2", "space_group": "P6_3/m", "property": "dielectric response", "method": {"name": "r²SCAN finite displacements for the vibrations and the Born charges, by forces and Berry phases, and HSE06 perturbation theory for the electronic permittivity, at 0 K, in its magnetic order", "program": "dft", "known_error": "In our tests of this method on magnetic insulators in which HSE06 gave a value, most of them with a U, the electronic permittivity was typically 5% from the measured one (12 crystals, whose mean errors reached 10%), and the static one typically 7% (15, many measured at room temperature, whose mean errors reached 21%)."}, "notes": ["Perturbation theory here doesn't take r²SCAN with spin, so the electronic permittivity is HSE06's, on the same structure.", "The indices and the reflectance, at normal incidence, hold well below the gap and above the vibrations, and the polarisability is by Clausius and Mossotti's relation. A single permittivity is a mean over directions, and the single index and the reflectance follow from the mean electronic permittivity. The principal indices are listed lowest first, and the birefringence is their spread.", "Tensors have x along a and y in the plane of a and b, and a Born tensor is that of the atom at its site's listed position, with a row for each direction of the field.", "The listed frequencies are harmonic, at Γ and transverse, with each degenerate set given once. Stability away from Γ wasn't calculated.", "The remaining notes are on the crystal's structure and ground state.", "r²SCAN can choose the wrong magnetic order, or give one to a crystal that really has none."], "caution": "Some of these results are doubtful; see the notes after them.", "values": {"static_permittivity": 10.2, "electronic_permittivity": 2.85, "ionic_permittivity": 7.3, "refractive_index": 1.69, "principal_refractive_indices": [1.619, 1.723, 1.723], "birefringence": 0.105, "reflectance_below_the_gap": 0.066, "electronic_polarisability_Å3_per_formula_unit": 9.03, "static_permittivity_tensor": [[11.8, 0, 0], [0, 11.8, 0], [0, 0, 6.89]], "electronic_permittivity_tensor": [[2.97, 0, 0], [0, 2.97, 0], [0, 0, 2.62]], "born_charges_e": [{"site": "Ba", "mean": 2.77, "tensor": [[2.75, 0, 0], [0, 2.75, 0], [0, 0, 2.82]]}, {"site": "Cu", "mean": 2.22, "tensor": [[2.28, 0.29, 0], [-0.29, 2.28, 0], [0, 0, 2.11]]}, {"site": "C", "mean": 2.43, "tensor": [[3.4, -0.95, 0], [0.95, 3.4, 0], [0, 0, 0.51]]}, {"site": "O", "mean": -1.71, "tensor": [[-1.89, -0.39, 0], [-0.85, -2.4, 0], [0, 0, -0.85]]}, {"site": "F", "mean": -1.14, "tensor": [[-0.99, -0.02, 0], [0.02, -0.99, 0], [0, 0, -1.44]]}], "infrared_active_frequencies_cm-1": [102, 127, 182, 207, 236, 464, 731, 839, 1421], "permittivity_that_each_adds": [2.28, 1.06, 1.48, 1.82, 0.13, 0.21, 0.01, 0.02, 0.29], "other_optical_frequencies_cm-1": [70, 96, 123, 128, 135, 170, 183, 244, 246, 250, 274, 289, 289, 432, 451, 495, 731, 847, 1093, 1094, 1424], "highest_polar_longitudinal_frequency_cm-1": 1524}, "structure": {"cell": {"a": 4.913, "c": 9.475}, "sites": [["Ba", "2b", 0, 0, 0], ["Cu", "2c", "1/3", "2/3", 0.25], ["C", "2d", "2/3", "1/3", 0.25], ["O", "6h", 0.3805, 0.1075, 0.25], ["F", "4f", "1/3", "2/3", 0.0502]], "relaxed_in": "r²SCAN", "starting_structure": "a calculated one from the Open Quantum Materials Database"}, "ground_state": {"method": "r²SCAN", "program": "dft", "energy_above_hull_meV_per_atom": 8, "magnetic_order": "ferromagnetic", "kind_of_order_is_decided_in_this_method": false}, "notes_on_the_results": {"notes": ["Of the 7.30 that the ions add to the mean permittivity, 2.28 comes from the vibration at 102 cm⁻¹ (kinetic energy 53% Ba, 25% Cu and 10% F), 1.82 from that at 207 cm⁻¹ (62% F and 37% Cu) and 1.48 from that at 182 cm⁻¹ (55% O, 17% Cu, 15% F and 13% C). The polar vibrations' mean frequency, weighted by what each adds and taken over inverse squares, is 140 cm⁻¹.", "The lowest optical vibration's kinetic energy is 95% Ba, and the highest one's 74% C and 26% O.", "Where the gap without exact exchange is narrow or closed, as it is here, HSE06's electronic permittivity can be far off.", "The structure's symmetry forbids piezoelectricity.", "For comparison, the crystal was relaxed again and calculated wholly in PBEsol, with a U of 7 eV on Cu. Its volume there is 1.5% smaller. Its gap on the k-mesh is then 2.06 eV. That gives a mean electronic permittivity of 3.30 and a static one of 11.6, with the lowest vibration at 67 cm⁻¹. That relaxation, and any run in PBEsol with phonons or Berry phases, count in this record's times, but not in its values.", "The remaining notes are on the crystal's structure and ground state.", "The crystal lies 8 meV per atom above another structure of this formula, a measured one (COD 1000394) in space group Pbcm.", "The magnetic order is undecided, since the lowest states are too close to rank with confidence.", "Without a U, the gap in r²SCAN of a compound with moments on an open d shell can be several times too narrow."]}, "run_times": {"this_property": ["r²SCAN finite-difference Γ-point phonons with their ground state (16 atoms, 196 k-points, spin-polarised): 98 s on 16 vCPUs (AMD EPYC).", "r²SCAN single point with Berry-phase polarisation, 14 runs (16 atoms, 256 k-points, spin-polarised): 4 to 44 s each on 16 vCPUs, summing to 6.0 min.", "HSE06 single point (16 atoms, 75 k-points, spin-polarised): 19 s on 16 vCPUs (AMD EPYC).", "HSE06 DFPT permittivity and Born charges with their ground state (16 atoms, 75 k-points, further k-points of its own for the field's response, spin-polarised): 3.6 min on 32 vCPUs (Intel Xeon).", "PBEsol+U single point, 5 runs (16 atoms, spin-polarised): from 8 s (75 k-points) to 19 s (256 k-points) on 4 vCPUs (AMD EPYC), summing to 55 s.", "PBEsol+U search for the lowest filling of the orbitals, 2 runs (16 atoms, 18 k-points, spin-polarised, light settings): 7 s each on 4 vCPUs (AMD EPYC).", "PBEsol+U relaxation (16 atoms, 75 k-points, spin-polarised, 6 steps): 23 s on 4 vCPUs (AMD EPYC).", "PBEsol+U single point with band energies, 2 runs (16 atoms, 256 k-points, spin-polarised): 14 s (bands at 25 k-points) and 20 s (bands at 68 k-points) on 16 vCPUs (AMD EPYC).", "PBEsol+U DFPT Γ-point phonons, permittivity and Born charges with their ground state (16 atoms, 108 k-points, further k-points of its own for the field's response, spin-polarised): 72 s on 16 vCPUs (Intel Xeon).", "Together these used 4.6 vCPU-hours."]}}